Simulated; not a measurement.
{"formula": "C17H16INO2", "space_group": "P2_1", "property": "relaxed structure and formation energy", "method": {"name": "r²SCAN+rVV10", "program": "dft", "known_error": "On molecular and organic crystals with hydrogen in our tests, none with a Hubbard U, it put 14 formation energies 0.1 eV per atom below their measured enthalpies, and made volumes 5% too small, on average. Its competing phases and elements may have used any of our builds. Put on one zero, their energies agreed within 0.13 meV per atom in nine of ten, but about one magnetic run in fifty ended in another state."}, "notes": ["The values with spin–orbit coupling rest on a further run, with no atom moved. All the others leave it out.", "The hull is built from a list of measured and predicted phases of these elements, in the same method. Most of those were relaxed by a learned potential and then loosely by DFT, which in a few left the potential's cell as it was.", "The formation energy leaves out zero-point energy, which matters with so much hydrogen, and in our tests those of compounds rich in N–H bonds lay 0.06 to 0.19 eV per atom below their measured enthalpies.", "The cohesive energy is relative to free atoms, and not to free molecules.", "An organic compound can lie far above the hull and still keep, since its bonds change only over high barriers.", "The groups are judged by their atoms' distances, and leave out bonds to metals.", "A label such as C1 counts that element's sites, in the structure's order.", "The formation energy is relative to graphite, H₂ molecules, O₂ molecules, N₂ molecules and solid I₂.", "Our list of phases has no other structure of this formula, so none was compared.", "In a crystal of molecules, the gap in r²SCAN+rVV10 was typically 35 to 45% narrower than by G₀W₀ in our tests."], "values": {"formation_energy_eV_per_atom": -0.114, "energy_above_hull_meV_per_atom": 209, "cohesive_energy_eV_per_atom": 4.99, "band_gap_eV": 3.02, "gap_is_direct": false, "least_direct_gap_eV": 3.17, "density_g_per_cm3": 1.71, "volume_Å3_per_atom": 10.33, "magnetic_order": "none", "formation_energy_with_spin_orbit_eV_per_atom": -0.114, "band_gap_with_spin_orbit_eV": 3.0, "least_direct_gap_with_spin_orbit_eV": 3.14, "covalent_groups_of_non_metals_per_formula_unit": {"C17H16INO2": 1}, "dimensions_of_bonding": 0, "is_polar": true, "nearest_neighbours_Å": {"H–N": 1.02, "C–H": 1.08, "C–O": 1.22, "C–C": 1.34, "C–I": 2.1}, "neighbours": {"C1": "2 O at 1.22 and 1.35 Å and 1 N at 1.36 Å", "C2, C3, C5, C7, C9, C10, C11, C13, C14, C15 and C17": "1 H at 1.08 to 1.09 Å and 2 C at 1.34 to 1.49 Å (C–C–C 119 to 125°)", "C4": "3 C (2 at 1.40 and 1 at 1.46 Å)", "C6": "1 H at 1.09 Å, 1 O at 1.47 Å and 2 C at 1.49 and 1.51 Å", "C8": "2 C at 1.40 Å and 1 N at 1.40 Å", "C12": "3 H at 1.09 Å and 1 C at 1.51 Å", "C16": "2 C at 1.39 Å (121° apart) and 1 I at 2.10 Å", "H1, H2, H3, H5, H6, H7, H8, H9, H10, H11, H12, H13, H14, H15 and H16": "1 C at 1.08 to 1.09 Å", "H4": "1 N at 1.02 Å, facing 1 O at 1.95 Å (N–H···O 163°)", "O1": "1 C at 1.22 Å", "O2": "2 C at 1.35 and 1.47 Å (116° apart)", "N": "1 H at 1.02 Å and 2 C at 1.36 and 1.40 Å (C–N–C 125°)", "I": "1 C at 2.10 Å"}, "lowest_mixture_of_other_formulas": [{"formula": "C", "share_of_atoms": 0.405}, {"formula": "CH4", "space_group": "I-43m", "share_of_atoms": 0.27, "formation_energy_eV_per_atom": -0.258, "structure_is_from": "the Materials Project"}, {"formula": "H2O", "space_group": "R-3", "share_of_atoms": 0.162, "formation_energy_eV_per_atom": -1.067, "structure_is_from": "the Materials Project"}, {"formula": "NH4I", "space_group": "P4/nmm", "share_of_atoms": 0.162, "formation_energy_eV_per_atom": -0.499, "structure_is_from": "the Materials Project"}], "energy_above_that_mixture_meV_per_atom": 209}, "structure": {"cell": {"a": 8.594, "b": 5.096, "c": 17.852, "beta": 102.1}, "sites": [["C", "2a", 0.0078, 0, 0.3473], ["C", "2a", 0.0091, 0.3715, 0.1692], ["C", "2a", 0.0671, 0.6459, 0.8252], ["C", "2a", 0.1155, 0.4189, 0.1165], ["C", "2a", 0.1233, 0.2489, 0.0556], ["C", "2a", 0.1734, 0.5964, 0.7706], ["C", "2a", 0.1775, 0.0289, 0.5115], ["C", "2a", 0.1872, 0.8228, 0.4612], ["C", "2a", 0.2164, 0.6376, 0.1275], ["C", "2a", 0.2316, 0.2913, 0.0092], ["C", "2a", 0.2841, 0.0428, 0.5815], ["C", "2a", 0.3286, 0.4711, 0.8097], ["C", "2a", 0.3018, 0.6277, 0.4827], ["C", "2a", 0.325, 0.6797, 0.081], ["C", "2a", 0.3339, 0.5065, 0.022], ["C", "2a", 0.401, 0.852, 0.601], ["C", "2a", 0.4099, 0.6425, 0.5523], ["H", "2a", -0.0034, 0.5311, 0.2081], ["H", "2a", 0.0533, 0.4802, 0.8617], ["H", "2a", 0.0433, 0.0828, 0.0439], ["H", "2a", 0.0589, 0.6131, 0.3691], ["H", "2a", 0.0872, 0.1781, 0.4959], ["H", "2a", 0.1927, 0.7751, 0.74], ["H", "2a", 0.2106, 0.7748, 0.1734], ["H", "2a", 0.2355, 0.1552, 0.9629], ["H", "2a", 0.2753, 0.2026, 0.6203], ["H", "2a", 0.3063, 0.2956, 0.8411], ["H", "2a", 0.3063, 0.4641, 0.4445], ["H", "2a", 0.3996, 0.4159, 0.7682], ["H", "2a", 0.3969, 0.6115, 0.8498], ["H", "2a", 0.4015, 0.8502, 0.0908], ["H", "2a", 0.4185, 0.541, 0.9857], ["H", "2a", 0.5002, 0.4921, 0.5674], ["O", "2a", 0.0302, 0.2329, 0.3608], ["O", "2a", 0.0967, 0.4033, 0.7138], ["N", "2a", 0.0809, 0.7978, 0.3903], ["I", "2a", 0.4294, 0.3924, 0.296]], "relaxed_in": "r²SCAN+rVV10", "before_relaxation": {"source": "a measured one from the Crystallography Open Database", "space_group": "P2_1", "cell": {"a": 8.913, "b": 5.098, "c": 18.264, "beta": 102.31}, "sites": [["C", "2a", 0.0191, 0, 0.3472], ["C", "2a", 0.0244, 0.3672, 0.1718], ["C", "2a", 0.0496, 0.6474, 0.8236], ["C", "2a", 0.1275, 0.4144, 0.1192], ["C", "2a", 0.1321, 0.2605, 0.058], ["C", "2a", 0.1524, 0.5978, 0.7693], ["C", "2a", 0.1741, 0.0236, 0.5111], ["C", "2a", 0.1881, 0.8239, 0.4599], ["C", "2a", 0.2285, 0.6306, 0.1322], ["C", "2a", 0.2343, 0.3065, 0.0125], ["C", "2a", 0.2757, 0.0353, 0.5798], ["C", "2a", 0.3019, 0.4741, 0.8082], ["C", "2a", 0.3042, 0.6374, 0.4806], ["C", "2a", 0.3323, 0.6744, 0.0872], ["C", "2a", 0.3367, 0.5153, 0.0276], ["C", "2a", 0.3922, 0.853, 0.5989], ["C", "2a", 0.4052, 0.6517, 0.5492], ["H", "2a", 0.0111, 0.506, 0.2045], ["H", "2a", 0.0377, 0.5096, 0.8569], ["H", "2a", 0.0626, 0.1176, 0.0467], ["H", "2a", 0.0634, 0.6393, 0.3741], ["H", "2a", 0.0948, 0.1506, 0.4985], ["H", "2a", 0.172, 0.7647, 0.7441], ["H", "2a", 0.2251, 0.7472, 0.1724], ["H", "2a", 0.2349, 0.1955, 0.9707], ["H", "2a", 0.2653, 0.1702, 0.6142], ["H", "2a", 0.2808, 0.322, 0.8372], ["H", "2a", 0.3137, 0.499, 0.4471], ["H", "2a", 0.3591, 0.4174, 0.7707], ["H", "2a", 0.363, 0.6024, 0.8419], ["H", "2a", 0.4018, 0.8176, 0.0978], ["H", "2a", 0.4086, 0.5466, 0.997], ["H", "2a", 0.4838, 0.5238, 0.5625], ["O", "2a", 0.041, 0.2333, 0.3608], ["O", "2a", 0.0787, 0.4047, 0.7138], ["N", "2a", 0.0862, 0.7993, 0.3908], ["I", "2a", 0.4495, 0.387, 0.2989]]}}, "measured": ["Measured at 180 K: a = 8.913 Å, b = 5.098 Å, c = 18.264 Å and β = 102.31° (Clarkson et al., Organic & biomolecular chemistry, 2006; COD 7151226). The relaxed volume is 5.7% smaller. In the measured cell, the relaxed fractional coordinates put every atom but H within 0.24 Å of its measured place, and every H within 0.38 Å. A measured place of H is often rough, above all where it was found with X-rays, which hardly see H and put it too near the atom that it is bonded to."], "notes_on_the_results": {"notes": ["DFT reaches this structure both by itself and after a learned potential has taken the relaxation's first steps. No distortion of lower symmetry was looked for, except any that an order of spins or orbitals brings, so the crystal may be unstable against one.", "Its volume ends 6% smaller than in the measured structure from which it began. The calculation leaves out thermal and zero-point expansion.", "The strongest bonds, judged by their lengths, form separate C₁₇H₁₆O₂NI groups, and the shortest contact between those is H–O at 1.95 Å. Between atoms other than H it is O–N at 2.94 Å.", "No moments survive from a start with parallel spins.", "The band gap is indirect, from the zone-boundary point k = (0, 0, 0.5) to a point near k = (0, 0.4, 0.46). The least direct gap lies at a point near k = (0, 0.33, 0.33). Here k is in the reciprocal axes of the conventional cell."]}, "run_times": {"relaxation_and_ground_state": ["The learned potential PET-MAD, first guess at the structure, which DFT may not use (74 atoms): 30 s on 4 vCPUs (Intel Xeon).", "r²SCAN+rVV10 single point, 3 runs (74 atoms): from 12 s (8 k-points) to 79 s (15 k-points, spin-polarised) on 16 vCPUs, summing to 1.8 min.", "r²SCAN+rVV10 relaxation, 4 runs (74 atoms): from 9 s (12 k-points, 2 steps) to 2.0 min (60 k-points, 2 steps) on 16 vCPUs, summing to 3.1 min.", "r²SCAN+rVV10 single point with band energies, 2 runs (74 atoms, 12 k-points): 27 s (bands at 43 k-points) and 45 s (bands at 21 k-points) on 16 vCPUs.", "r²SCAN+rVV10+SOC single point with band energies (74 atoms, 8 k-points, bands at 15 k-points): 2.0 min on 16 vCPUs (Intel Xeon).", "Together these used 2.2 vCPU-hours."]}}